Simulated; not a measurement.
{"formula": "Ag2BeGeS4", "space_group": "I-4", "property": "Pockels effect", "method": {"name": "r²SCAN perturbation theory for χ⁽²⁾, the Raman tensors, the Born charges and the vibrations at Γ, in a clamped cell at 0 K and at low optical frequency", "program": "The DFT code, with our own scripts for combining those by Veithen, Gonze and Ghosez's formula", "known_error": "In our tests on ten bulk crystals with gaps over 1.5 eV in r²SCAN, a main entry was typically 16% from the measured one and 0.6 to 1.3 times it, but three or four times off against films of AlN and GaN, and other entries were rougher."}, "notes": ["r is in Voigt's notation, with x, y and z along a, b and c. Symmetry gives the entries that aren't listed, and all change sign in the inverted crystal.", "Each largest value is over all polarisations of the light and directions of the field. The field's sense, which isn't given, is the one that makes r positive, and its parts' signs follow that.", "A field E changes the refractive index n by −n³rE/2.", "The remaining notes are on the crystal's structure and ground state.", "r²SCAN puts Cu's and Ag's filled d levels too high, so such a compound's gap is typically 0.6 to 1.1 eV too narrow, and can close."], "caution": "Some of these results are doubtful; see the notes after them.", "structure": {"cell": {"a": 5.668, "c": 9.839}, "sites": [["Ag", "2a", 0, 0, 0], ["Ag", "2c", 0, 0.5, 0.25], ["Be", "2b", 0, 0, 0.5], ["Ge", "2d", 0, 0.5, 0.75], ["S", "8g", 0.1941, 0.2425, 0.6193]], "relaxed_in": "r²SCAN", "starting_structure": "a calculated one, made by putting other elements into a structure from the Materials Project or the Crystallography Open Database and relaxing it with the learned potential PET-OMat"}, "values": {"largest_r_pm_per_V": 4.21, "largest_n3r_pm_per_V": 69.0, "largest_n3r_over_the_permittivity_along_the_field_pm_per_V": 7.59, "of_the_largest_r": {"light_polarised": "at θ = 53° from z and φ = 30° from x", "field": "at θ = 58° from z and φ = 38° from x", "electrons_part_pm_per_V": 3.0, "ions_part_pm_per_V": 1.21, "clamped_permittivity_along_the_field": 9.09, "vibrations_that_give_most": [{"frequency_cm-1": 217, "part_pm_per_V": 0.65, "kinetic_energy": "68% on S, 16% on Ge and 12% on Ag"}, {"frequency_cm-1": 219, "part_pm_per_V": 0.45, "kinetic_energy": "74% on S and 21% on Ge"}, {"frequency_cm-1": 377, "part_pm_per_V": -0.41, "kinetic_energy": "73% on S and 27% on Ge"}]}, "r_pm_per_V": {"r41": -3.42, "r63": -3.03, "r13": -1.77, "r51": -1.43}, "electrons_parts_pm_per_V": {"r41": -2.06, "r63": -1.94, "r13": -1.75, "r51": -1.85}, "ions_parts_pm_per_V": {"r41": -1.36, "r63": -1.08, "r13": -0.02, "r51": 0.43}, "refractive_indices_for_light_polarised": {"across c": 2.566, "along c": 2.491}}, "ground_state": {"method": "r²SCAN", "program": "dft", "energy_above_hull_meV_per_atom": 0, "magnetic_order": "none"}, "notes_on_the_results": {"notes": ["The electrons' response keeps r²SCAN's own gap, which is about 2.0 eV on its k-mesh, though a mesh can miss the band edges. The cell is clamped, as above its acoustic resonances, so the part that a piezoelectric strain adds is left out.", "The product n³r is largest for about the same light and field as r.", "The ratio of n³r to the clamped permittivity along the field is largest for about the same light and field as r.", "The k-points, the basis and the real-space grids leave an error of up to about 10% of the largest entry of χ⁽²⁾ or of the Raman tensors. That is the program's own bound, whose part from the k-points was 2 to 25 times the true error in our tests."]}, "run_times": {"this_property": ["r²SCAN DFPT Raman tensors and χ⁽²⁾ with their ground state (8 atoms, 4×4×4 k-mesh, 6×6×6 k-mesh for the field's response in a reduced basis): 6.5 min on 16 vCPUs (AMD EPYC).", "r²SCAN DFPT Γ-point phonons, permittivity and Born charges with their ground state (8 atoms, 5×5×5 k-mesh, 6×6×6 k-mesh for the field's response in a reduced basis): 1.9 min on 16 vCPUs (AMD EPYC).", "Together these used 2.3 vCPU-hours."]}}